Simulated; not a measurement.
{"formula": "TiAuZn6", "space_group": "P4/mmm", "property": "electric field gradients and quadrupole couplings", "method": {"name": "r²SCAN", "program": "dft", "known_error": "These runs use's own PAW data, which differ from the ground state's."}, "notes": ["The gradients are for atoms at rest. Vzz is the tensor's principal value of largest size. A coupling is the size of eQVzz/h, for the isotope's tabulated quadrupole moment Q (Stone, IAEA, INDC(NDS)-0833, 2021). A site's number counts its element's sites in the structure's order.", "Spin–orbit coupling is left out, which can move the gradients at and beside Au. In our tests it moved some heavy elements' by next to nothing, and Bi's in Bi₂Se₃ by over half."], "caution": "Some of these results are doubtful; see the notes after them.", "values": {"sites": {"Ti": {"Vzz_1e21_V_per_m2": 0.85, "asymmetry": 0.0, "isotope": "49Ti", "quadrupole_coupling_size_MHz": 5.07, "highest_NQR_line_MHz": 1.09}, "Au": {"Vzz_1e21_V_per_m2": -4.82, "asymmetry": 0.0, "Vzz_axis": "along c", "isotope": "197Au", "quadrupole_coupling_size_MHz": 63.8, "highest_NQR_line_MHz": 31.9}, "Zn1": {"Vzz_1e21_V_per_m2": 4.54, "asymmetry": 0.0, "isotope": "67Zn", "quadrupole_coupling_size_MHz": 13.4, "highest_NQR_line_MHz": 4.02}, "Zn2": {"Vzz_1e21_V_per_m2": 5.05, "asymmetry": 0.0, "isotope": "67Zn", "quadrupole_coupling_size_MHz": 14.9, "highest_NQR_line_MHz": 4.47}, "Zn3": {"Vzz_1e21_V_per_m2": 2.12, "asymmetry": 0.85, "isotope": "67Zn", "quadrupole_coupling_size_MHz": 6.26, "highest_NQR_line_MHz": 1.7}}}, "structure": {"cell": {"a": 4.077, "c": 7.065}, "sites": [["Ti", "1a", 0, 0, 0], ["Au", "1b", 0, 0, 0.5], ["Zn", "1c", 0.5, 0.5, 0], ["Zn", "1d", 0.5, 0.5, 0.5], ["Zn", "4i", 0, 0.5, 0.2497]], "relaxed_in": "r²SCAN", "starting_structure": "a calculated one from the Alexandria database"}, "ground_state": {"method": "r²SCAN", "program": "dft", "energy_above_hull_meV_per_atom": 27, "magnetic_order": "none"}, "notes_on_the_results": {"notes": ["By Löwdin's projections in the DFT code, Au's d orbitals hold 9.75 electrons, and dxy + dx²−y² − (dxz + dyz)/2 − dz² is +0.02, with z along the axis of Vzz. These counts move charge from anions to cations, so they compare only between sites with like neighbours, and to about 0.03 electron. A positive imbalance makes Vzz more positive, but uneven p orbitals, which aren't counted, often outweigh it.", "The gradient at Au is less sure than the known error says. Those of linear gold(I) were 11 to 38% too small, and those of square-planar gold(III) up to 1.9 mm/s off, most of all where the measured one is near zero.", "At Ti, Zn1, Zn2 and Zn3, a coarser mesh of k-points may change the gradient by up to a quarter, or by 0.04 × 10²¹ V/m² where it is small.", "Where the asymmetry is near 1, Vzz's sign and axis say little."]}, "run_times": {"this_property": ["r²SCAN single point with electric field gradients (8 atoms, 3,136 k-points): 42 s on 4 vCPUs (Intel Xeon).", "r²SCAN single point with electric field gradients on a coarser k-mesh as a check (8 atoms, 1,536 k-points): 38 s on 4 vCPUs (Intel Xeon).", "r²SCAN single point (8 atoms, 720 k-points): 13 s on 4 vCPUs (AMD EPYC).", "Together these used 6.2 vCPU-minutes."]}}